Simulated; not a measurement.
{"formula": "Sc2MgCSb", "space_group": "P4/mmm", "property": "Bader charges", "method": {"name": "r²SCAN, with Bader's analysis of the density", "program": "our DFT code", "known_error": "In our tests on over 100 crystals, our DFT code's and VASP's mean charges of an element differed by 0.01 e in the median, and by about 0.3 e at most, in perchlorates, where our DFT code's match a calculation with all the electrons."}, "notes": ["A Bader charge is not an oxidation state: in a salt it's usually smaller, and in an alloy it also counts how the atoms share the space.", "Our own script averages the atoms' charges, and gives any maximum of the density on a bond between two like atoms of a non-metal or metalloid to those atoms.", "Electrons between the atoms, as in an electride, count as an atom's unless the density has a maximum there.", "The values leave out spin–orbit coupling."], "values": {"mean_charges_e": {"Sc": 1.56, "Mg": 1.61, "C": -2.58, "Sb": -2.15}, "mean_basin_volumes_Å3": {"Sc": 11.5, "Mg": 6.0, "C": 20.2, "Sb": 41.0}}, "structure": {"cell": {"a": 4.553, "c": 4.347}, "sites": [["Sc", "2e", 0, 0.5, 0.5], ["Mg", "1a", 0, 0, 0], ["C", "1b", 0, 0, 0.5], ["Sb", "1c", 0.5, 0.5, 0]], "relaxed_in": "r²SCAN", "starting_structure": "a calculated one from the Open Quantum Materials Database"}, "ground_state": {"method": "r²SCAN", "program": "our DFT code", "energy_above_hull_meV_per_atom": 0, "magnetic_order": "none"}, "run_times": {"this_property": ["Our DFT code, r²SCAN single point with Bader charges (5 atoms, 972 k-points): 18 s on 4 vCPUs (AMD EPYC)."]}}